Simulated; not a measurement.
{"formula": "NbNiPd6", "space_group": "Fmmm", "property": "magnetocrystalline anisotropy and orbital moments", "method": {"name": "r²SCAN with spin–orbit coupling, in the projected form, by second variation, summed by tetrahedra", "program": "dft", "known_error": "On 20 ferromagnetic metals in our tests, given their measured structures and orders, it had the measured easy direction for 16 and the anisotropy constant within a factor of two for 10, but another order can reverse its sign. r²SCAN has no unique form for spins that can tilt. On 60 random magnets with small cells, in the DFT code but with smearing, older PAW data and coarser k-meshes, the spin–orbit part in its multicollinear form, which we trust less, differed from the projected form's by a median of 21%, and had the other sign for 6. In the projected form, second variation came within 10% of self-consistent runs for 56 of the 58 of those that had both."}, "notes": ["The anisotropy is for 0 K, and includes the dipolar energy. We haven't tested the orbital moments against measurements."], "caution": "The crystal's structure or ground state is in some doubt; see the notes after the results.", "structure": {"cell": {"a": 5.522, "b": 7.622, "c": 11.11}, "sites": [["Nb", "4a", 0, 0, 0], ["Ni", "4b", 0, 0, 0.5], ["Pd", "8i", 0, 0, 0.2506], ["Pd", "16j", 0.25, 0.25, 0.1212]], "relaxed_in": "r²SCAN", "starting_structure": "a calculated one from the Alexandria database"}, "values": {"anisotropy_constant_MJ_per_m3": 0.04, "anisotropy_energy_meV_per_magnetic_atom": 0.029, "easy_axis": "a", "hard_axis": "b", "direction_is_clear_of_the_k_point_error": true, "orbital_moments_μB": {"spins along a": {"Nb": -0.001, "Ni": 0.05}, "spins along c": {"Nb": -0.003, "Ni": 0.042}}}, "ground_state": {"method": "r²SCAN", "program": "dft", "energy_above_hull_meV_per_atom": 70, "magnetic_order": "antiferromagnetic", "kind_of_order_is_decided_in_this_method": false}, "notes_on_the_results": {"notes": ["In the calculated order, spins are parallel out to 5.52 Å, and opposed in all of the Ni–Ni pairs at 6.20 Å and in all at 6.74 Å. The real crystal's pattern can be another.", "Spin–orbit coupling is added to the collinear state by second variation. In r²SCAN the spin moments within atomic spheres are Nb ±0.03, Ni ±0.42 μB.", "The easiest direction is a. Spins along c cost 0.0294 meV per magnetic atom more, and along b, the hardest, 0.1536. The barrier between the first two is K = 0.040 MJ/m³, to within about 0.018 from the k-points and how they are summed.", "In meV per magnetic atom, the energy along c less that along a is made of +0.0208 from spin–orbit coupling in second variation with smearing, +0.0084 from removing the smearing and +0.0002 from the dipolar fields between the atoms (without a sample's shape). Half the change in each element's spin–orbit energy is Nb −0.0241, Ni −0.0112, Pd +0.0499. That splits what two elements cause together equally between them, and would add up to the first part if second order were exact.", "Orbital moments are means over a site's atoms, projected on orthogonalised (Löwdin) atomic orbitals, in second variation, and positive where parallel to the atom's spin.", "The dipolar part is summed over the spin density of the run without spin–orbit coupling. It leaves out each atom's field on itself, taking an atom to be all the points that lie nearest to it.", "In its projected form, r²SCAN sees the spin density only along the direction that is being tested, so a tilt of the spins away from that direction has no exchange field.", "The finest k-mesh has 2,048 points. The directions' energies are summed on it by tetrahedra, which have no smearing but converge more slowly with the k-mesh. The density, the spin and orbital moments and the elements' shares have a Gaussian smearing of 0.1 eV. The PAW data and the cutoff, of 528 eV, are the defaults of the DFT code.", "The remaining notes are on the crystal's structure and ground state.", "The magnetic order is undecided, since the lowest states are too close to rank with confidence. Only some starts reach its moments, and DFT often gives such a metal moments that the real one lacks, so this one's may not be real."]}, "run_times": {"this_property": ["r²SCAN single point (16 atoms, 256 k-points, spin-polarised): 75 s on 8 vCPUs (Intel Xeon).", "NumPy and SciPy, dipolar sum over the spin density: 8 s on 8 vCPUs (Intel Xeon).", "r²SCAN single point with force-theorem magnetic anisotropy, continued from the converged state (16 atoms, 256 k-points, 2,048-point k-mesh for the non-self-consistent bands, spin-polarised): 19 min on 8 vCPUs (Intel Xeon).", "Together these used 2.7 vCPU-hours."]}}